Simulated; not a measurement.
{"formula": "Mg2HgZnSe4", "space_group": "I-42m", "property": "effective masses", "method": {"name": "r²SCAN+rVV10 without spin–orbit coupling or phonons, as the bare bands' conductivity masses, averaged over each edge's carriers at 300 K", "program": "The DFT code and BoltzTraP2 26.3.1", "known_error": "In our tests against HSE06 with spin–orbit coupling, r²SCAN's mean masses were 8% off for the electrons of 12 semiconductors and 13% off for the holes of nine, which were mostly too light."}, "notes": ["A carrier's mass is the harmonic mean over directions.", "The distance to the next band is the least at one k-point, among the states within 0.1 eV of the edge.", "Spin–orbit coupling on its heavy atoms can change the masses markedly.", "Spin–orbit coupling splits a degenerate valence top, and can make the holes' density-of-states mass lighter.", "The remaining notes are on the crystal's structure and ground state.", "The gap in r²SCAN+rVV10 is typically 20 to 30% too narrow, by our tests.", "With spin–orbit coupling a gap in r²SCAN+rVV10 is usually too narrow, so it needn't be nearer the real one than the gap without."], "values": {"electron_mass_mₑ": 0.16, "electron_masses_by_direction_mₑ": {"in the ab plane": 0.15, "along c": 0.19}, "electron_density_of_states_mass_mₑ": 0.16, "effective_density_of_conduction_states_at_300_K_per_cm3": 1.5e+18, "conduction_bottom_at": "Γ", "distance_to_the_next_conduction_band_eV": 1.89, "hole_mass_mₑ": 0.91, "hole_masses_by_direction_mₑ": {"in the ab plane": 0.87, "along c": 1.0}, "hole_density_of_states_mass_mₑ": 2.1, "effective_density_of_valence_states_at_300_K_per_cm3": 7.6e+19, "valence_top_at": "Γ", "distance_to_the_next_valence_band_eV": 0.0}, "structure": {"cell": {"a": 5.935, "c": 11.688}, "sites": [["Mg", "4d", 0, 0.5, 0.25], ["Hg", "2a", 0, 0, 0], ["Zn", "2b", 0, 0, 0.5], ["Se", "8i", 0.2338, 0.2338, 0.3746]], "relaxed_in": "r²SCAN+rVV10", "starting_structure": "a calculated one from the Alexandria database"}, "ground_state": {"method": "r²SCAN+rVV10", "program": "dft", "energy_above_hull_meV_per_atom": 29, "magnetic_order": "none"}, "notes_on_the_results": {"notes": ["Two bands meet at the valence top."]}, "run_times": {"this_property": ["r²SCAN+rVV10 single point with band energies (8 atoms, 75 k-points, bands at 30 k-points): 14 s on 4 vCPUs (AMD EPYC).", "r²SCAN+rVV10 single point with band energies, 5 runs (8 atoms, 75 k-points): from 14 s (bands at 150 k-points) to 32 s (bands at 253 k-points) on 16 vCPUs, summing to 2.2 min.", "BoltzTraP2, band interpolation and Boltzmann transport (8 atoms, 4 bands, 664 irreducible k-points): 23 s on 4 vCPUs (AMD EPYC).", "Together these used 37 vCPU-minutes."]}}